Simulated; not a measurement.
{"material": "amorphous Ge₂₆P₁₄Si₇Te₅₃", "family": "selector and phase-change alloys", "design": {"base": "Te", "second": "Ge", "second_percent": 26, "third": "Si", "third_percent": 7, "fourth": "P", "fourth_percent": 14}, "nominal_atomic_percent": {"Ge": 26.0, "P": 14.0, "Si": 7.0, "Te": 53.0}, "method": "One cell of this glass, which learned potentials quenched from the melt and DFT then relaxed. One cell's values scatter about the glass's. The melts were cooled under a load, which was chosen to bring six trial glasses near their measured densities. So fast a quench leaves more disorder than a real glass has, and the composition may really crystallise or unmix. VASP then calculated the cells in r²SCAN+rVV10 at one k-point, without spin. A cell counts as relaxed if no force is over 0.15 eV/Å. A learned potential proposes how the ions follow a strain or a field, and directions in which it slides are pinned. That can leave one cell's modulus a fifth too high. The moduli are Voigt's averages, an upper bound. Neighbours are counted within 0.4 Å of the sum of their covalent radii but not across four-membered rings, and their means are over the atoms. The mean bond length averages each kind of bond's median. The formation energy is from the elements' crystals and molecules, whose runs had their own cutoff and k-meshes, with no correction. The electrons' responses are plain r²SCAN's. The spectrum is of independent electrons on a finer mesh, with the empty bands raised by HSE06's shift. Tauc's line is fitted where α is 100,000 to 400,000 per cm. The index is at 1550 nm, from that spectrum alone. The index leaves out the defects' absorption, below the Tauc gap or under 0.25 eV in r²SCAN. A nearly gapless cell's index can be a fifth from the others'.", "check_against_measurements": {"summary": "Against measurements on chalcogenide films and glasses, this method's mean error, and its root-mean-square error in a change, were: density 3% low and 4% (32 cases, and 1 with no value); Young's modulus 14% low and 20% (32 cases); index 7% high and 11% (18 cases); dielectric constant κ 4% high and 24% (8 cases, and 2 with no value); Tauc gap 22% low and 29% (27 cases). Over amorphous materials of all sorts, they were 1% high and 2% for 50 bond lengths, and 1% high and 13% for 53 coordination numbers. Between like materials the Tauc gap did no better than predicting no change. There were too few cases to judge dielectric constant κ. No formation energy or thermal conductivity was compared.", "properties": {"density": {"bar": "met", "least_change_taken_as_resolved": "10%"}, "Young's modulus": {"bar": "missed, with an error in a change of 20%, against a bar of 13% and 44% for predicting no change", "least_change_taken_as_resolved": "22%"}, "refractive index": {"bar": "missed, with an error in a change of 11%, against a bar of 3.5% and 22% for predicting no change", "least_change_taken_as_resolved": "13%"}, "mean bond length": {"bar": "missed, with an error in a change of 2.7% among films, against a bar of 2% and 22% for predicting no change", "least_change_taken_as_resolved": "4%"}, "mean coordination number": {"bar": "missed, with an error in a change of 13% (15% among films), against a bar of 10% and 69% for predicting no change", "least_change_taken_as_resolved": "17%"}}, "failed": {"Tauc gap, between like materials": "an error in a change of 29%, against a bar of 9% and 24% for predicting no change"}}, "atoms_in_the_cell": {"Ge": 26, "P": 14, "Si": 7, "Te": 53}, "density_g_per_cm3": 4.989, "youngs_modulus_gpa": 25.526, "mean_coordination": 2.9, "mean_bond_length_angstrom": 2.616, "formation_energy_ev_per_atom": 0.048, "static_dielectric_constant": 23.77, "refractive_index": 4.258, "tauc_gap_ev": 0.566, "bulk_modulus_gpa": 18.701, "shear_modulus_gpa": 10.03, "electronic_dielectric_constant": 15.221, "hse06_gap_between_levels_at_gamma_ev": 0.642, "failures": [], "structure_from_the_learned_potential": {"cubic_cell_side_angstrom": 14.487, "positions_angstrom": {"Ge": [[12.418, 13.525, 8.734], [7.194, 0.516, 9.641], [6.112, 13.947, 5.686], [8.892, 9.385, 3.895], [0.742, 12.972, 12.118], [2.133, 8.444, 12.964], [13.649, 6.06, 13.358], [9.939, 7.423, 7.374], [6.169, 11.182, 8.09], [2.792, 2.142, 11.606], [2.005, 1.495, 0.693], [14.081, 8.225, 1.455], [3.741, 3.048, 8.24], [4.217, 13.124, 12.674], [6.836, 9.993, 12.674], [12.261, 8.74, 4.77], [7.247, 13.737, 0.96], [6.352, 3.098, 2.658], [4.59, 9.284, 8.596], [4.944, 9.841, 4.103], [7.101, 5.37, 9.581], [2.246, 5.537, 0.652], [3.757, 13.108, 5.247], [1.765, 9.372, 5.898], [8.338, 8.743, 10.659], [13.478, 0.203, 12.5]], "P": [[9.421, 0.35, 4.572], [12.027, 2.257, 7.07], [8.61, 3.355, 3.768], [10.154, 1.247, 7.894], [8.551, 1.379, 6.404], [11.143, 13.649, 5.329], [10.448, 13.606, 7.422], [8.723, 3.536, 5.967], [4.586, 1.942, 6.257], [9.588, 13.066, 12.642], [10.439, 2.052, 3.534], [11.795, 4.998, 4.312], [6.504, 13.819, 11.694], [7.801, 12.041, 11.687]], "Si": [[12.837, 0.608, 5.712], [1.564, 5.977, 7.488], [7.974, 0.06, 13.257], [9.689, 5.387, 3.481], [10.925, 3.265, 5.418], [10.313, 5.849, 10.9], [9.992, 11.577, 14.354]], "Te": [[10.563, 10.001, 6.266], [5.757, 11.712, 0.192], [11.834, 14.385, 0.007], [2.709, 3.349, 2.34], [14.372, 13.588, 7.051], [11.024, 8.109, 10.044], [10.08, 5.492, 1.003], [13.811, 1.626, 3.672], [11.958, 4.435, 12.176], [4.245, 1.182, 13.859], [1.639, 5.722, 12.439], [3.526, 7.698, 4.91], [0.37, 10.969, 10.525], [1.238, 2.365, 8.838], [12.429, 6.506, 6.217], [7.164, 7.896, 8.39], [12.498, 11.652, 0.113], [5.246, 13.634, 8.372], [12.176, 11.437, 10.216], [6.365, 9.007, 1.993], [5.003, 5.389, 14.293], [8.283, 2.463, 12.664], [9.639, 4.557, 8.879], [4.293, 10.478, 10.988], [0.748, 8.311, 8.052], [3.912, 5.618, 8.395], [1.852, 12.109, 14.286], [5.785, 0.42, 2.78], [1.387, 5.386, 5.107], [9.286, 12.585, 2.091], [13.943, 5.426, 1.366], [5.394, 2.512, 10.242], [4.843, 7.731, 12.725], [6.112, 6.216, 2.274], [6.906, 11.234, 5.476], [2.82, 11.443, 7.149], [0.773, 13.998, 1.866], [9.268, 9.272, 13.886], [2.372, 8.203, 1.169], [8.095, 6.172, 12.062], [14.456, 10.064, 4.148], [2.514, 0.978, 5.153], [0.332, 2.333, 13.265], [14.466, 4.822, 9.06], [9.631, 2.696, 0.651], [8.225, 6.864, 4.907], [5.248, 3.982, 4.993], [8.556, 11.473, 9.366], [13.238, 8.575, 13.291], [11.096, 8.433, 2.457], [3.318, 11.676, 3.129], [12.417, 1.174, 10.322], [2.478, 14.146, 10.567]]}}, "structure_relaxed_by_dft": {"cubic_cell_side_angstrom": 14.564, "positions_angstrom": {"Ge": [[12.451, 13.534, 8.815], [7.285, 0.549, 9.758], [6.182, 14.154, 5.895], [8.944, 9.416, 4.096], [0.727, 12.985, 12.246], [1.893, 8.598, 13.295], [13.734, 5.983, 13.199], [9.953, 7.43, 7.361], [6.161, 11.322, 8.102], [2.897, 2.131, 11.744], [1.983, 1.522, 0.703], [14.004, 7.769, 1.633], [3.831, 3.057, 8.354], [4.229, 13.155, 12.842], [6.891, 10.068, 12.84], [12.355, 8.833, 4.783], [7.375, 13.816, 1.002], [6.38, 3.089, 2.635], [4.511, 9.419, 8.56], [5.058, 9.953, 4.255], [7.107, 5.417, 9.285], [2.254, 5.412, 0.468], [3.836, 13.219, 5.374], [1.794, 9.463, 5.946], [8.363, 8.801, 10.568], [13.561, 0.187, 12.552]], "P": [[9.524, 0.331, 4.622], [12.169, 2.309, 6.991], [8.684, 3.329, 3.715], [10.348, 1.333, 7.891], [8.685, 1.417, 6.449], [11.25, 13.691, 5.391], [10.51, 13.751, 7.468], [8.83, 3.544, 5.924], [4.664, 1.919, 6.354], [9.61, 13.152, 12.677], [10.497, 2.008, 3.533], [11.877, 5.04, 4.197], [6.551, 13.919, 11.806], [7.836, 12.134, 11.816]], "Si": [[12.948, 0.577, 5.74], [1.579, 6.029, 7.521], [8.025, 0.089, 13.365], [9.744, 5.384, 3.416], [11.032, 3.277, 5.328], [10.266, 5.85, 10.816], [10.105, 11.701, 14.381]], "Te": [[10.656, 10.059, 6.328], [5.845, 11.767, 0.256], [12.028, 14.495, 0.092], [2.759, 3.407, 2.324], [14.446, 13.668, 7.175], [11.063, 8.108, 10.059], [10.106, 5.536, 0.921], [13.978, 1.647, 3.745], [11.884, 4.441, 12.133], [4.284, 1.112, 14.029], [1.673, 6.021, 12.226], [3.6, 7.775, 5.015], [0.353, 10.952, 10.635], [1.293, 2.381, 9.02], [12.447, 6.518, 6.134], [7.18, 8.007, 8.273], [12.63, 11.771, 0.067], [5.242, 13.789, 8.519], [12.232, 11.411, 10.276], [6.272, 9.108, 2.026], [5.003, 5.539, 14.362], [8.178, 2.545, 12.857], [9.706, 4.618, 8.709], [4.186, 10.484, 10.987], [0.754, 8.369, 8.096], [3.934, 5.667, 8.464], [1.859, 12.176, 14.448], [6.007, 0.393, 2.92], [1.439, 5.669, 5.077], [9.418, 12.653, 2.085], [14.039, 5.041, 1.056], [5.495, 2.559, 10.403], [4.631, 7.939, 12.745], [5.994, 6.234, 2.312], [7.051, 11.499, 5.558], [2.772, 11.537, 7.25], [0.816, 14.122, 1.991], [9.343, 9.385, 13.903], [2.222, 7.925, 1.402], [7.971, 6.101, 11.848], [0.013, 10.12, 4.134], [2.556, 0.987, 5.308], [0.384, 2.336, 13.223], [14.498, 4.815, 8.987], [9.785, 2.754, 0.567], [8.282, 6.83, 4.896], [5.296, 3.907, 5.019], [8.518, 11.524, 9.457], [13.237, 8.484, 13.612], [11.097, 8.596, 2.506], [3.398, 11.77, 3.26], [12.299, 1.065, 10.429], [2.494, 14.194, 10.697]]}}, "run_times": ["melt and quench on a learned NEP in LAMMPS, and an anneal on PET-MAD-S 1.6, 6 runs (100 atoms): 821 to 854 s each on 4 vCPUs (AMD EPYC).", "r²SCAN+rVV10 relaxation in VASP, 6 runs (100 atoms): 375 to 1,421 s each on 16 vCPUs (AMD EPYC, Intel Xeon).", "r²SCAN response to a field in VASP, 4 runs (100 atoms): 1,414 to 5,012 s each on 16 vCPUs (AMD EPYC, Intel Xeon).", "r²SCAN+rVV10 force constants in VASP, 4 runs (100 atoms): 513 to 748 s each on 16 vCPUs (AMD EPYC, Intel Xeon).", "r²SCAN+rVV10 elastic constants in VASP, 6 runs (100 atoms): 1,101 to 2,002 s each on 16 vCPUs (AMD EPYC, Intel Xeon).", "HSE06 levels in VASP, 4 runs (100 atoms): 143 to 168 s each on 16 vCPUs (AMD EPYC).", "r²SCAN optical spectrum in VASP, 4 runs (100 atoms): 485 to 757 s each on 16 vCPUs (AMD EPYC, Intel Xeon)."]}